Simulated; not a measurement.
{"formula": "Y4MgRh3O12", "space_group": "P-1", "property": "band gap", "method": {"name": "HSE06, without phonons or spin–orbit coupling", "program": "dft", "known_error": "We have no test on such magnets, and in our tests on 44 magnetic insulators of 3d metals HSE06 missed the measured gap by 0.7 eV on average."}, "notes": ["The least direct gap is taken within one spin.", "In our tests on eight semiconductors of Ru or Ir, HSE06's gaps were 0.3 eV wider than measured on average, and r²SCAN's were the nearer in six.", "HSE06's band edges were sought on its k-mesh, at points where the ground state's bands lie at or near their edges, and where its own levels pointed to a narrower gap. So a place that symmetry doesn't fix is usually taken from those bands, and is only rough.", "An atomic sphere holds only a third to three quarters of a 4d or 5d ion's spin.", "Coordinates of k are in the reciprocal axes of the conventional cell.", "The remaining notes are on the crystal's structure and ground state.", "Without a U, r²SCAN can turn an insulating oxide or halide with moments into a metal.", "r²SCAN can give a metal moments that are too large, or that the real one lacks, and can choose the wrong order."], "caution": "Some of these results are doubtful; see the notes after them.", "values": {"band_gap_eV": 0.09, "gap_type": "indirect", "valence_top_at": "zone-boundary point k = (−0.5, 0.5, 0.5)", "conduction_bottom_at": "zone-boundary point k = (0, 0.5, 0.5)", "least_direct_gap_eV": 0.27, "least_direct_gap_at": "near k = (−0.05, 0.48, 0.28)", "sizes_of_the_largest_moments_within_atomic_spheres_μB": {"Rh": 0.5}}, "structure": {"cell": {"a": 5.251, "b": 5.691, "c": 7.605, "alpha": 89.88, "beta": 90.47, "gamma": 90.66}, "sites": [["Y", "2i", 0.0276, 0.4202, 0.7599], ["Y", "2i", 0.4787, 0.9255, 0.7589], ["Mg", "1a", 0, 0, 0], ["Rh", "1b", 0, 0, 0.5], ["Rh", "1e", 0.5, 0.5, 0], ["Rh", "1h", 0.5, 0.5, 0.5], ["O", "2i", 0.1202, 0.9537, 0.2523], ["O", "2i", 0.1854, 0.6914, 0.9473], ["O", "2i", 0.1871, 0.6953, 0.5679], ["O", "2i", 0.3156, 0.1942, 0.5639], ["O", "2i", 0.3182, 0.1922, 0.9441], ["O", "2i", 0.3741, 0.4518, 0.2494]], "relaxed_in": "r²SCAN", "starting_structure": "a guess, made by putting other elements into another crystal's structure, and relaxing or resizing it with learned potentials"}, "ground_state": {"method": "r²SCAN", "program": "dft", "energy_above_hull_meV_per_atom": 10, "band_gap_eV": 0.0, "magnetic_order": "ferromagnetic", "kind_of_order_is_decided_in_this_method": false}, "notes_on_the_results": {"notes": ["Both edges belong to the minority spin.", "HSE06 can hold up moments and open a false gap in a compound of a 4d or 5d metal that is really a metal, as many ruthenates and molybdates are.", "The remaining notes are on the crystal's structure and ground state.", "The magnetic order is undecided, since the lowest states are too close to rank with confidence.", "The ground state's Fermi level lies about 0.2 eV below a gap of about 0.9 eV, with 1 hole between them for every 20 atoms."]}, "run_times": {"this_property": ["HSE06 single point with band energies, 3 runs (20 atoms, 75 k-points, spin-polarised): from 3.0 min (bands at 7 k-points) to 4.7 min (bands at 16 k-points) on 16 vCPUs (AMD EPYC), summing to 11 min.", "PBEsol+U single point (20 atoms, 12 k-points, spin-polarised): 12 s on 4 vCPUs (AMD EPYC).", "HSE06 single point (20 atoms, 75 k-points, spin-polarised): 22 min on 16 vCPUs (AMD EPYC).", "Together these used 8.7 vCPU-hours."]}}